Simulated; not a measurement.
{"title": "β-hydride elimination, on hydroxylated monoclinic ZrO₂(-111), with 4.5 bridging OH per nm²: first Zr(NMe₂)₄ binds at O–H and loses NMe₂ as HNMe₂; and in this step the grafted group's NMe₂ gives a hydrogen to the central atom and leaves", "sort": "β-hydride elimination", "process": "Steps of this sort occur in a precursor's thermal decomposition, as in chemical vapour deposition. These molecules and this surface are one of many combinations that were calculated for comparison, and need not be a working process.", "equation": "O–Zr(NMe₂)₃* → O–ZrH(NMe₂)₂* + MeN=CH₂", "notation": "A star marks what is bound to the surface. The atoms before a grafted atom count the surface's hydrogens that its ligands have taken, and it may be bonded to more. NMe₂ is dimethylamido.", "surface": "hydroxylated monoclinic ZrO₂(-111), with 4.5 bridging OH per nm², carrying the product of O–H* + Zr(NMe₂)₄ → O–Zr(NMe₂)₃* + HNMe₂. Its Zr atom is bonded to two O of the face's own", "molecules": ["Zr(NMe₂)₄, tetrakis(dimethylamido)zirconium (TDMAZ)"], "series": [{"series": "on several surfaces: first Zr(NMe₂)₄ binds at X–H and loses NMe₂ as HNMe₂; and in this step the grafted group's NMe₂ gives a hydrogen to the central atom and leaves", "what_changes": "the surface", "here": "hydroxylated monoclinic ZrO₂(-111), with 4.5 bridging OH per nm²"}, {"series": "on hydroxylated monoclinic ZrO₂(-111), with 4.5 bridging OH per nm²: first a precursor of Zr binds at O–H and loses NMe₂ as HNMe₂; and in this step the grafted group's NMe₂ gives a hydrogen to the central atom and leaves", "what_changes": "the rest of the precursor", "here": "Zr(NMe₂)₄"}], "method": {"slab": "The slab was cut from the bulk crystal, with 3 trilayers, of which the lowest is held. Water was split on it, at places that were sought with the learned potential PET-MAD and ranked in r²SCAN+rVV10. Its back has the same ending, which is held too. The cell has r²SCAN+rVV10's own lattice constants. Every OH bridges two Zr, whereas half of those on the like face of HfO₂ are terminal, so the two differ in their sites as well as their cation. For this record DFT relaxed all but the 45 held atoms of the slab's 153 (Zr₃₇C₆H₂₉N₃O₇₈), in a periodic cell of 11.97 by 12.18 Å at 114° (1.33 nm²) that is 27.5 Å high. Any DFT that went into making the slab beforehand, as for its lattice constants, was done in our DFT code, another plane-wave PAW code.", "dft": "Plane-wave PAW DFT in VASP 6.6.1, with a cutoff of 500 eV, the Γ point alone, Gaussian smearing of 0.01 eV and a dipole correction. Each gas is one molecule in a box, at the same cutoff. The PAW datasets are VASP's C_GW_new, H_GW, N_GW_new, O_GW_new and Zr_sv_GW, whose projectors are applied in real space on slabs. Structures were converged on r²SCAN+rVV10's own forces, to 0.03 eV/Å unless a doubt says otherwise, by our optimiser, in which a learned potential only chooses the next point. Each energy is then a single point from a fresh start, with its total moment held at a whole number. Where a closed shell on a slab had orbitals that polarise easily, or a narrow gap, a start with opposed moments was tried too, and a triplet if that won, if the gap was narrow or, in r²SCAN+rVV10, if one atom had filled and empty levels close together. A molecule with a small gap was tried at other total moments. Other methods began from r²SCAN+rVV10's moments, and on a slab kept an open shell's total. The lowest state is given, and that search can miss a lower one. The values in HSE06-D3(BJ), rev-vdW-DF2 and RPBE are such single points on r²SCAN+rVV10's structures, and not those methods' own minima or saddles. RPBE has no dispersion term, so can put a state that dispersion binds, as it does a large adsorbed molecule, far too high. Short launches in RPBE start each run, seed its spins, and print the charges of r²SCAN+rVV10's orbitals, which they then hold still. Their energies and forces, of which VASP can warn, aren't used.", "search": "Paths were searched with the potential PET-MAD (PET-MAD-S 1.6, learned from r²SCAN without spin), with D3(BJ) added. From 6 choices of reacting atoms it relaxed 216 poses with the bonds half made, tried to climb from 29 of them to saddles, and drove the bonds from 20 other starts, and found 14 paths, repeats included. The choices were of these sorts: from a CH₃ bonded to one N; from a CH₃ bonded to one N and one Zr. A second learned potential made 136 further searches for saddles. 4 of the lowest paths were then tried in DFT. The record gives one that runs downhill from the gas if there is one, and otherwise the lowest, preferring those without side reactions. Each saddle has a negative curvature in DFT, and was followed down on both sides. A lower path, or another reaction altogether, may exist.", "zero_point_terms": "They are harmonic, from the vibrations of 10 atoms at and around the reacting bonds, with all the others held. Each is for r²SCAN+rVV10's own states, and needn't suit a method whose value is between others. DFT's are from central differences of 0.03 Å, which soften the turning of an X–H, so that a free H₂'s or HF's reads up to about 200i cm⁻¹. "}, "known_errors": ["This sort of step hasn't been checked against measurements. Where 17 of our saddles' energies from the gas were set against experiments, mostly for small molecules on silicon and metals, r²SCAN+rVV10 was off by 0.38 eV on average (70% of their mean size), and too low in 16. On the same structures the error was 0.30 eV (55%) in rev-vdW-DF2, 0.28 eV (51%) in RPBE. These checks, and any counts of repeated searches, are from calculations in our DFT code, another code. On our DFT code's structures for 81 cases, VASP's barriers and energies differed from that code's by a mean 0.016 eV in r²SCAN+rVV10 (1.4% of their mean size), by 0.009 eV or less in HSE06-D3(BJ) and RPBE (under 1%), and by 0.031 eV in rev-vdW-DF2 (3%). In the 38 quickest of 64 cases that were repeated whole, r²SCAN+rVV10's values differed by a median 0.013 eV (1%). But three of those searches ended with another path or site, and had values up to fourfold, or 1.5 eV, apart.", "In 97 random steps of this kind, searched with one potential, a second search with twice the tries found a path more than 0.1 eV lower, or one with no barrier, in 16, where barriers averaged 0.9 eV. Three slower ones hadn't ended, and neither search can find a mechanism that wasn't among its routes.", "In our DFT code, a finer k-mesh moved barriers and reaction energies by under 0.01 eV on average (under 1%), and by 0.17 eV at most.", "Energies are electronic ones, extrapolated to no smearing, with no zero-point, thermal or entropy terms and no spin–orbit coupling. They hold for this slab and coverage, and the slab's size wasn't varied for this case."], "reacting_bonds": {"site_and_mechanism": "from a CH₃ bonded to one N", "bonds_to_form": ["Zr126–H134"], "bonds_to_break": ["C129–H134"], "bonds_free_to_break_or_stay": ["Zr126–N128"]}, "outcome": "One saddle was found on the path. The path's largest rise is from the surface before the step to the products apart.", "values": [{"quantity": "barrier", "definition": "The energy of the saddle less that of the surface before the step.", "eV": {"r²SCAN+rVV10": 1.87, "HSE06-D3(BJ)": 1.94, "rev-vdW-DF2": 1.83, "RPBE": 2.04}, "agreement": "The slab's 3 methods with dispersion span 0.11 eV, or 6% of r²SCAN+rVV10's value.", "zero_point_term_to_add_eV": {"r²SCAN+rVV10": -0.12}}, {"quantity": "reverse barrier", "definition": "The energy of the saddle less that of the path's end.", "eV": {"r²SCAN+rVV10": 0.18, "HSE06-D3(BJ)": 0.21, "rev-vdW-DF2": 0.17, "RPBE": 0.23}, "agreement": "The slab's 3 methods with dispersion span 0.04 eV, or 22% of r²SCAN+rVV10's value.", "zero_point_term_to_add_eV": {"r²SCAN+rVV10": -0.03}}, {"quantity": "largest rise", "definition": "Each method's own largest rise from one state to a later one, between the reactants and the products, among the states that it calculated. In r²SCAN+rVV10 it's from the surface before the step to the products apart.", "eV": {"r²SCAN+rVV10": 2.54, "HSE06-D3(BJ)": 2.54, "rev-vdW-DF2": 2.41, "RPBE": 2.04}, "agreement": "The slab's 3 methods with dispersion span 0.13 eV, or 5% of r²SCAN+rVV10's value.", "zero_point_term_to_add_eV": {"r²SCAN+rVV10": -0.21}}, {"quantity": "reaction energy", "definition": "The energy of the products apart less that of the surface before the step. It's negative where the step releases energy. The surface after was relaxed from this path's end, and may not be in its lowest form.", "eV": {"r²SCAN+rVV10": 2.54, "HSE06-D3(BJ)": 2.54, "rev-vdW-DF2": 2.41, "RPBE": 1.86}, "agreement": "The slab's 3 methods with dispersion agree on the sign, and span 0.13 eV, or 5% of r²SCAN+rVV10's value. RPBE, without dispersion, has the same sign as r²SCAN+rVV10.", "zero_point_term_to_add_eV": {"r²SCAN+rVV10": -0.21}}, {"quantity": "reaction energy to the lowest product found", "definition": "The same equation's energy, to the lowest product of a separate search over sites and conformers, which a learned potential proposed and DFT relaxed. No path to that product was calculated. This case's series take this value. Its route or site, before it relaxed: from a CH₃ bonded to one N and one Zr. In it Zr126 is bonded to O118, H142, N128, O108 and N146; H142 is bonded to Zr126 and Zr105.", "eV": {"r²SCAN+rVV10": 2.29, "HSE06-D3(BJ)": 2.26, "rev-vdW-DF2": 2.08, "RPBE": 1.05}, "agreement": "The slab's 3 methods with dispersion agree on the sign, and span 0.21 eV, or 9% of r²SCAN+rVV10's value. RPBE, without dispersion, has the same sign as r²SCAN+rVV10."}, {"quantity": "reaction energy before anything leaves", "definition": "The energy of the path's end less that of the surface before the step.", "eV": {"r²SCAN+rVV10": 1.7, "HSE06-D3(BJ)": 1.73, "rev-vdW-DF2": 1.66, "RPBE": 1.81}, "agreement": "The slab's 3 methods with dispersion agree on the sign, and span 0.07 eV, or 4% of r²SCAN+rVV10's value. RPBE, without dispersion, has the same sign as r²SCAN+rVV10.", "zero_point_term_to_add_eV": {"r²SCAN+rVV10": -0.1}}, {"quantity": "desorption energy of what leaves", "definition": "The energy of the products apart less that of the path's end. It includes the surface's relaxation afterwards, and no barrier to it was searched for.", "eV": {"r²SCAN+rVV10": 0.84, "HSE06-D3(BJ)": 0.8, "rev-vdW-DF2": 0.75, "RPBE": 0.05}, "agreement": "The slab's 3 methods with dispersion agree on the sign, and span 0.09 eV, or 11% of r²SCAN+rVV10's value. RPBE, without dispersion, has the same sign as r²SCAN+rVV10.", "zero_point_term_to_add_eV": {"r²SCAN+rVV10": -0.11}}], "rate_constants": {"about": "log₁₀ of rates in s⁻¹ over one saddle at one site, by harmonic transition-state theory. Each takes its method's energies, and r²SCAN+rVV10's quantum vibrations of the atoms that the zero-point terms cover, with those under 50 cm⁻¹ raised to that. The spread is that of the methods with dispersion. It isn't the whole error, since tunnelling, other paths, anharmonic motion and the other atoms' entropy are left out. None is given where a barrier is too low for the theory, or from a molecule that the method binds by under 3kT. They haven't been checked against measurements, and aren't rates of growth or etching.", "tables": [{"of": "From the surface before the step over the saddle. The products lie above this saddle, so the whole step can be far slower.", "rates": [{"celsius": 100, "log10_per_second": {"r²SCAN+rVV10": -11.3, "HSE06-D3(BJ)": -12.2, "rev-vdW-DF2": -10.7, "RPBE": -13.5}, "spread_in_decades": 1.5}, {"celsius": 200, "log10_per_second": {"r²SCAN+rVV10": -6.3, "HSE06-D3(BJ)": -7.0, "rev-vdW-DF2": -5.8, "RPBE": -8.0}, "spread_in_decades": 1.2}, {"celsius": 300, "log10_per_second": {"r²SCAN+rVV10": -3.0, "HSE06-D3(BJ)": -3.6, "rev-vdW-DF2": -2.6, "RPBE": -4.4}, "spread_in_decades": 1.0}, {"celsius": 400, "log10_per_second": {"r²SCAN+rVV10": -0.7, "HSE06-D3(BJ)": -1.2, "rev-vdW-DF2": -0.3, "RPBE": -1.9}, "spread_in_decades": 0.9}]}, {"of": "Backwards from the path's end over the saddle. The molecule can desorb instead, so this doesn't rank gases by how readily they react.", "rates": [{"celsius": 100, "log10_per_second": {"r²SCAN+rVV10": 10.5, "HSE06-D3(BJ)": 10.1, "rev-vdW-DF2": 10.6, "RPBE": null}, "spread_in_decades": 0.5}, {"celsius": 200, "log10_per_second": {"r²SCAN+rVV10": 11.0, "HSE06-D3(BJ)": 10.6, "rev-vdW-DF2": 11.1, "RPBE": null}, "spread_in_decades": 0.5}, {"celsius": 300, "log10_per_second": {"r²SCAN+rVV10": 11.3, "HSE06-D3(BJ)": 11.0, "rev-vdW-DF2": 11.3, "RPBE": null}, "spread_in_decades": 0.3}, {"celsius": 400, "log10_per_second": {"r²SCAN+rVV10": 11.5, "HSE06-D3(BJ)": 11.3, "rev-vdW-DF2": 11.6, "RPBE": null}, "spread_in_decades": 0.3}]}]}, "notes": ["HSE06-D3(BJ)'s exact exchange is on VASP's coarser grid (PRECFOCK = Fast). "], "states": {"about": "All of these are r²SCAN+rVV10's, unless a key names another method. An atom's number is its place in the cell, and a bonded neighbour is any atom within about 1.3 times the sum of the covalent radii, which at a saddle can be a mere contact. Energies count from the surface before the step, with any arriving gas far away. An imaginary wavenumber is from DFT's curvature along a direction that the optimiser's model gave, so its size is roughly a lower limit. Stiff vibrations are the harmonic ones above 1300 cm⁻¹, of the atoms around the reacting bonds alone. A slab's gap and edges are those of the whole thin slab at its k-points, surface states and underside included, so they aren't the material's own. Where a molecule has no bound empty level, its LUMO is a state of its box. The dipole is the whole cell's, and is positive where its positive end is on top. Bader's charges are from VASP's smooth valence density, in basins that critic2 found, and in tests lay up to 0.23 e from those of our DFT code (about 6% of Si's, and 10% of H's). ", "in_order": [{"state": "the surface before the step", "is": "a minimum", "energy_eV": 0.0, "lengths_Å": {"Zr126–H134": 3.28, "C129–H134": 1.09, "Zr126–N128": 2.09}, "bonded_neighbours_Å": {"Zr126": "O118 1.91, O108 2.21, N128 2.09, N146 2.19, N137 2.21, C145 2.86", "N128": "C129 1.45, C127 1.45, Zr126 2.09", "C129": "H134 1.09, H133 1.10, H135 1.10, N128 1.45", "H134": "C129 1.09"}, "bader_charges_e": {"Zr126": 2.44, "N128": -1.3, "C129": 0.5, "H134": -0.04}, "gap_eV": {"r²SCAN+rVV10": 3.14, "HSE06-D3(BJ)": 4.12}, "band_edges_from_the_vacuum_eV": {"r²SCAN+rVV10": {"highest_filled": -4.98, "lowest_empty": -1.84}, "HSE06-D3(BJ)": {"highest_filled": -5.58, "lowest_empty": -1.46}}, "dipole_e_Å": 0.2}, {"state": "the path's start", "is": "a minimum", "energy_eV": 0.0, "lengths_Å": {"Zr126–H134": 3.24, "C129–H134": 1.09, "Zr126–N128": 2.08}}, {"state": "the saddle", "is": "a saddle", "energy_eV": 1.87, "lengths_Å": {"Zr126–H134": 1.95, "C129–H134": 2.36, "Zr126–N128": 2.46}, "angles_deg": {"C129–H134–Zr126": 87, "N128–Zr126–H134": 75}, "bonded_neighbours_Å": {"Zr126": "O118 1.93, O108 2.16, H134 1.95, N146 2.20, N137 2.27, N128 2.46, C145 2.84", "N128": "C129 1.28, C127 1.46, Zr126 2.46", "C129": "H135 1.08, H133 1.10, N128 1.28", "H134": "Zr126 1.95"}, "bader_charges_e": {"Zr126": 2.41, "N128": -1.33, "C129": 0.72, "H134": -0.55}, "gap_eV": {"r²SCAN+rVV10": 3.29, "HSE06-D3(BJ)": 4.25}, "dipole_e_Å": 0.36}, {"state": "the path's end", "is": "a minimum", "energy_eV": 1.7, "lengths_Å": {"Zr126–H134": 1.93, "C129–H134": 2.64, "Zr126–N128": 2.5}, "bonded_neighbours_Å": {"Zr126": "H134 1.93, O118 1.95, O108 2.18, N146 2.18, N137 2.24, N128 2.50, C138 2.87, C145 2.88", "N128": "C129 1.27, C127 1.46, Zr126 2.50", "C129": "H135 1.09, H133 1.10, N128 1.27", "H134": "Zr126 1.93"}, "bader_charges_e": {"Zr126": 2.42, "N128": -1.31, "C129": 0.71, "H134": -0.58}, "gap_eV": {"r²SCAN+rVV10": 2.94, "HSE06-D3(BJ)": 3.98}, "dipole_e_Å": 0.42}, {"state": "the surface after the step", "is": "a minimum", "lengths_Å": {"Zr126–H134": 1.95}, "stiff_vibrations_per_cm": [1491], "bonded_neighbours_Å": {"Zr126": "O118 1.91, O108 2.16, H134 1.95, N146 2.16, N137 2.18, C138 2.86, C145 2.88", "H134": "Zr126 1.95"}, "bader_charges_e": {"Zr126": 2.42, "H134": -0.64}, "gap_eV": {"r²SCAN+rVV10": 3.52, "HSE06-D3(BJ)": 4.5}, "band_edges_from_the_vacuum_eV": {"r²SCAN+rVV10": {"highest_filled": -5.98, "lowest_empty": -2.46}, "HSE06-D3(BJ)": {"highest_filled": -6.56, "lowest_empty": -2.06}}, "dipole_e_Å": -0.22}, {"state": "the leaving gas", "is": "a molecule of C₂H₅N", "bonded_neighbours_Å": {"N128": "C129 1.26, C127 1.45", "C129": "H135 1.09, H133 1.10, N128 1.26"}, "bader_charges_e": {"N128": -1.24, "C129": 0.76}, "homo_lumo_gap_eV": {"r²SCAN+rVV10": 4.95, "HSE06-D3(BJ)": 6.16}}]}, "structures": {"about": "Positions in Å of the reacting groups and the atoms that hold them, with the vacuum along +z. The slab is periodic in its plane, so two bonded atoms may be printed a cell apart. The minima and saddles are r²SCAN+rVV10's.", "the path's start": "O108 3.50 -2.05 15.10; O118 1.21 -2.16 16.41; Zr126 2.93 -2.15 17.23; C127 1.28 -2.68 19.77; N128 2.61 -2.32 19.29; C129 3.54 -2.22 20.39; H130 0.57 -2.75 18.94; H131 1.29 -3.65 20.29; H132 0.90 -1.93 20.48; H133 3.22 -1.46 21.12; H134 4.54 -1.94 20.04; H135 3.63 -3.17 20.94; N137 3.82 -0.13 17.17; C138 2.68 0.71 17.57; C145 5.26 -3.78 17.53; N146 3.94 -4.08 16.98", "the saddle": "O108 3.51 -2.10 15.17; O118 1.21 -1.85 16.42; Zr126 2.92 -2.22 17.25; C127 -0.06 -3.25 18.73; N128 1.37 -3.50 18.68; C129 2.01 -3.49 19.79; H130 -0.58 -4.12 18.32; H131 -0.41 -3.06 19.75; H132 -0.29 -2.40 18.09; H133 1.51 -3.29 20.75; H134 3.35 -1.69 19.08; H135 3.06 -3.73 19.82; N137 3.83 -0.15 17.13; C138 2.71 0.71 17.56; C145 5.30 -3.73 17.56; N146 3.98 -4.13 17.05", "the path's end": "O108 3.52 -2.09 15.16; O118 1.22 -1.98 16.43; Zr126 2.97 -2.19 17.27; C127 0.10 -3.53 18.70; N128 1.48 -3.17 19.02; C129 1.86 -3.33 20.22; H130 0.10 -4.43 18.07; H131 -0.48 -3.73 19.60; H132 -0.34 -2.73 18.12; H133 1.18 -3.73 20.98; H134 3.64 -1.78 19.03; H135 2.88 -3.05 20.48; N137 3.84 -0.12 17.11; C138 2.67 0.66 17.55; C145 5.31 -3.84 17.55; N146 3.95 -4.12 17.06"}, "run_times": ["search for the lowest product with the learned potential PET-MAD and D3(BJ), 2 runs (153 to 163 atoms): 459 to 565 s each on 16 vCPUs (Intel Xeon).", "first guesses at the step's saddles with the learned potential PET-MAD and D3(BJ), 2 runs (153 to 163 atoms): 538 to 1,169 s each on 16 vCPUs (AMD EPYC).", "relaxations with a learned potential, and not DFT, 2 runs (145 to 153 atoms): 14 to 61 s each on one shared H100.", "checks of the proposed structures with the learned potential PET-MAD and D3(BJ), 3 runs (153 to 163 atoms): 101 to 355 s each on 8 vCPUs (AMD EPYC).", "r²SCAN+rVV10 relaxation in VASP, with the learned potential PET-MAD choosing the steps (126 atoms): 904 s on 16 vCPUs (Intel Xeon).", "r²SCAN+rVV10 single point in VASP, after a rough start in RPBE, 12 runs (126 to 153 atoms): 365 to 1,343 s each on 32 vCPUs (AMD EPYC, Intel Xeon).", "r²SCAN+rVV10 relaxation of a molecule in VASP, with the learned potential PET-MAD choosing the steps, 4 runs (8 to 37 atoms): 146 to 2,832 s each on 8 vCPUs (AMD EPYC, Intel Xeon).", "r²SCAN+rVV10 single point of a molecule in VASP, after a rough start in RPBE, 2 runs (8 to 37 atoms): 133 to 301 s each on 8 vCPUs (AMD EPYC, Intel Xeon).", "r²SCAN+rVV10 relaxation in VASP, with the learned potential PET-MAD choosing the steps, 8 runs (145 to 153 atoms): 526 to 1,549 s each on 32 vCPUs (AMD EPYC, Intel Xeon).", "search for the step's paths with the learned potential PET-MAD and D3(BJ) (153 atoms): 2,593 s on 16 vCPUs (AMD EPYC).", "searches for saddles and their ends with a learned potential, and not DFT, 3 runs (153 atoms): 15 to 38 s each on one shared H100.", "turning groups about their bonds, with no energies: 3 s on 4 vCPUs (AMD EPYC).", "r²SCAN+rVV10 search for saddles and their ends in VASP, with the learned potential PET-MAD choosing the steps (153 atoms): 10,891 s on 32 vCPUs (AMD EPYC).", "rev-vdW-DF2 single point in VASP, after a rough start in RPBE, 5 runs (145 to 153 atoms): 310 to 786 s each on 16 vCPUs (AMD EPYC, Intel Xeon).", "RPBE single point in VASP, after a rough start in RPBE, 5 runs (145 to 153 atoms): 309 to 624 s each on 16 vCPUs (AMD EPYC, Intel Xeon).", "HSE06-D3(BJ) single point in VASP, after a rough start in RPBE, 5 runs (145 to 153 atoms): 1,005 to 1,420 s each on 32 vCPUs (AMD EPYC, Intel Xeon).", "rev-vdW-DF2 single point of a molecule in VASP, after a rough start in RPBE (8 atoms): 49 s on 8 vCPUs (AMD EPYC).", "RPBE single point of a molecule in VASP, after a rough start in RPBE (8 atoms): 27 s on 8 vCPUs (AMD EPYC).", "HSE06-D3(BJ) single point of a molecule in VASP, after a rough start in RPBE (8 atoms): 31 s on 8 vCPUs (AMD EPYC).", "r²SCAN+rVV10 force constants by finite differences in VASP, 4 runs (145 to 153 atoms): 2,997 to 13,925 s each on 32 vCPUs (AMD EPYC).", "r²SCAN+rVV10 force constants by finite differences in VASP (8 atoms): 1,424 s on 8 vCPUs (AMD EPYC)."]}